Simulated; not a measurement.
{"formula": "CaPb2SnSe4", "space_group": "P2/m", "property": "electric field gradients and quadrupole couplings", "method": {"name": "r²SCAN+rVV10", "program": "dft", "known_error": "In our tests on 74 crystals, 83 quadrupole couplings of various elements lay typically 10% from the measured ones, and within 25% four times in five, though small ones can be far off."}, "notes": ["The gradients are for atoms at rest. Vzz is the tensor's principal value of largest size. A coupling is the size of eQVzz/h, for the isotope's tabulated quadrupole moment Q (Stone, IAEA, INDC(NDS)-0833, 2021). A site's number counts its element's sites in the structure's order.", "Spin–orbit coupling is left out, which can move the gradients at and beside Pb and Sn. In our tests it moved some heavy elements' by next to nothing, and Bi's in Bi₂Se₃ by over half.", "We haven't compared a gradient at Pb1 and Pb2 with measurement, so the known error doesn't cover it.", "The remaining notes are on the crystal's structure and ground state.", "Without spin–orbit coupling, the gap in r²SCAN+rVV10 of a compound of Pb, Bi or Po can be far wider than the real one, as it is in PbTe and Bi₂Te₃.", "With spin–orbit coupling a gap in r²SCAN+rVV10 is usually too narrow, so it needn't be nearer the real one than the gap without."], "structure": {"cell": {"a": 7.42, "b": 4.27, "c": 7.425, "beta": 109.33}, "sites": [["Ca", "1a", 0, 0, 0], ["Pb", "1e", 0.5, 0.5, 0], ["Pb", "1g", 0.5, 0, 0.5], ["Sn", "1f", 0, 0.5, 0.5], ["Se", "2m", 0.2396, 0, 0.7491], ["Se", "2n", 0.2377, 0.5, 0.2437]], "relaxed_in": "r²SCAN+rVV10", "starting_structure": "a calculated one from the Alexandria database"}, "values": {"sites": {"Ca": {"Vzz_1e21_V_per_m2": 0.24, "asymmetry": 0.07, "Vzz_axis": "at 54° to its shortest bond (to Se)", "isotope": "43Ca", "quadrupole_coupling_size_MHz": 0.241, "highest_NQR_line_MHz": 0.052}, "Pb1": {"Vzz_1e21_V_per_m2": 1.48, "asymmetry": 0.64}, "Pb2": {"Vzz_1e21_V_per_m2": 0.49, "asymmetry": 0.75}, "Sn": {"Vzz_1e21_V_per_m2": 0.63, "asymmetry": 0.14}, "Se1": {"Vzz_1e21_V_per_m2": -8.15, "asymmetry": 0.02}, "Se2": {"Vzz_1e21_V_per_m2": 7.79, "asymmetry": 0.26}}}, "ground_state": {"method": "r²SCAN+rVV10", "program": "dft", "energy_above_hull_meV_per_atom": 26, "magnetic_order": "none"}, "run_times": {"this_property": ["r²SCAN+rVV10 single point with electric field gradients (8 atoms, 168 k-points): 29 s on 4 vCPUs (Intel Xeon)."]}}